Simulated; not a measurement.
{"formula": "YRhPd2Ga4", "space_group": "R-3m", "property": "Bader charges", "method": {"name": "r²SCAN, with Bader's analysis of the density", "program": "our DFT code", "known_error": "In our tests on over 100 crystals, our DFT code's and VASP's mean charges of an element differed by 0.01 e in the median, and by about 0.3 e at most, in perchlorates, where our DFT code's match a calculation with all the electrons."}, "notes": ["Sites are numbered by element in the order of the structure's list, and are given only where an element's atoms differ by 0.05 e or more.", "A Bader charge is not an oxidation state: in a salt it's usually smaller, and in an alloy it also counts how the atoms share the space.", "Our own script averages the atoms' charges, and gives any maximum of the density on a bond between two like atoms of a non-metal or metalloid to those atoms.", "Electrons between the atoms, as in an electride, count as an atom's unless the density has a maximum there."], "structure": {"cell": {"a": 4.22, "c": 26.191}, "sites": [["Y", "3a", 0, 0, 0], ["Rh", "3b", 0, 0, 0.5], ["Pd", "6c", 0, 0, 0.2368], ["Ga", "6c", 0, 0, 0.1332], ["Ga", "6c", 0, 0, 0.4]], "relaxed_in": "r²SCAN", "starting_structure": "a calculated one from the Alexandria database"}, "values": {"mean_charges_e": {"Y": 1.69, "Rh": -0.73, "Pd": -0.81, "Ga": 0.17}, "charges_of_unlike_sites_e": {"Ga1": 0.54, "Ga2": -0.2}, "mean_basin_volumes_Å3": {"Y": 16.8, "Rh": 16.7, "Pd": 19.6, "Ga": 15.5}}, "ground_state": {"method": "r²SCAN", "program": "our DFT code", "energy_above_hull_meV_per_atom": 91, "magnetic_order": "none"}, "run_times": {"this_property": ["Our DFT code, r²SCAN single point with Bader charges (8 atoms, 722 k-points): 41 s on 4 vCPUs (Intel Xeon)."]}}